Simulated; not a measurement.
{"reaction": "SiMe3(NC4H8) + H2O → SiMe2(NC4H8)(OH) + CH4", "what": "Exchange of Me in trimethyl(pyrrolidino)silane with H2O, in the gas", "ligands": {"Me": "methyl", "NC4H8": "pyrrolidino", "OH": "hydroxo"}, "about": "Each species is calculated as one uncharged molecule in vacuum, in its lowest form found, whatever its form in a real solid, liquid or vapour. Molecules are chosen to fill series, and some have never been made.", "series": ["Exchange of Me in SiMe3Z with H2O, in the gas", "Exchange of Me in SiMe3(NC4H8) with a co-reactant, in the gas"], "method": {"program": "The DFT code, in Gaussian basis sets, with all electrons and scalar relativity (X2C).", "structures": "Shapes, conformers and spins were searched with the learned potential OrbMol-v2. The lowest few of each spin were then relaxed in PBE0-D3(BJ), which also gave the harmonic vibrations. That used x2c-TZVPPall on C and H, and the energies' basis on other atoms.", "energies": "Single points on those structures, each with a search for lower electronic states, in x2c-TZVPPall (quadruple zeta from K on) with added diffuse functions, and with no counterpoise correction. Open shells are unrestricted, and so is a singlet where that lowers it. Each species has the spin that is lowest in ωB97M-V, which is the main method. ωB97M(2) is a double hybrid.", "CCSD(T)": "On restricted Hartree–Fock orbitals, in x2c-TZVPPall, plus MP2's change on going to x2c-QZVPPall with added diffuse functions. Hf to Hg instead have cc-pwCVTZ-PP and cc-pwCVQZ-PP, with core potentials. The valence is correlated, with any shells just under it, and the rest is frozen. It isn't extrapolated to a complete basis.", "thermal_terms": "An ideal gas at 1 bar, of rigid rotors with PBE0-D3(BJ)'s unscaled harmonic vibrations. The entropy of modes under about 100 cm⁻¹ is damped by Grimme's formula. Only one conformer counts, so entropies and free energies of floppy molecules are rough. All the methods share these terms, and the spin–orbit shift.", "charges_and_bond_orders": "Intrinsic charges and spin populations come from the DFT code's own form of intrinsic atomic orbitals, and bond orders are Wiberg–Mayer indices in similar orbitals.", "spin_orbit_coupling": "Only degenerate radicals' first-order lowering is counted, from their PBE0 orbitals, or for a free atom from the DFT code's built-in PBE atom."}, "check_against_measurements": "On 30 measured exchange enthalpies (nearly all the mean, per ligand, of replacing all of a centre's halides, methyls or hydrides with HF or water), ωB97M-V is off by a mean of 5 kJ/mol (11%), and passes the marks that were set beforehand. Its changes between like molecules are 19% off, and 58 of the 58 clear ones have the right sign. The other methods' mean errors are PBE0-D3(BJ) 15% on 32, r²SCAN-D4 10% on 32, ωB97M(2) 9.7%, CCSD(T) 7.6%. Cases that the two ωB97M functionals were probably fitted to don't count for those.", "check_of_the_search": "Of 139 random reactions that were searched again, with 2.5 times the effort and other random starts, 0 of 263 species and 2 of 32 saddles came out over 4 kJ/mol lower. The largest fall in a barrier was 41 kJ/mol (13%). The reaction enthalpies moved by a mean of 0.1 kJ/mol (0.04%). That leaves out 1 whose repeat hadn't ended.", "products_less_reactants": {"enthalpy_at_298_K_kJ_per_mol": {"ωB97M-V": -110.4, "PBE0-D3(BJ)": -103.8, "r²SCAN-D4": -114.4, "ωB97M(2)": -111.1, "CCSD(T)": -111.4}, "agreement": "The 5 values agree on its sign. They span 11 kJ/mol, or 10% of ωB97M-V's.", "its_parts_kJ_per_mol": {"ωB97M-V electronic energy": -111.8, "spin–orbit shift": 0.0, "PBE0-D3(BJ) zero-point energy": 2.9, "heating to 298 K": -1.5}, "PBE0-D3(BJ)_entropy_at_298_K_J_per_mol_K": -8, "ωB97M-V_Gibbs_energy_at_1_bar_kJ_per_mol": {"298 K": -108, "500 K": -106, "700 K": -104}, "D3(BJ)_dispersion's_part_of_PBE0's_value_kJ_per_mol": 4.2}, "barrier": {"path": "One step, in the reactant's spin, in which one molecule of the co-reactant binds to the centre, and passes a hydrogen to the leaving ligand's donor atom. No other mechanism was searched, and one may be faster. Any complex of the two reactants isn't calculated here. Where a Lewis acid meets a base such as NH3 or H2O, the barrier from their complex can be higher by 100 kJ/mol or more.", "search": "It's the lowest found in 24 tries with the learned potential OrbMol-v2, refined in PBE0-D3(BJ). Only the potential's own saddle, which lies close by, was followed downhill to both sides.", "check_against_measurements": "This kind of step is unchecked, as the check had no such case. A check on 9 measured activation energies (of β-hydride elimination from alkyls of B, Al and Ga, and of the decay of SiH4, Si2H6 and GeH4) missed its marks, as only 5 gave a saddle in PBE0. With ωB97M-V added for such saddles, 9 of the same cases give one, and ωB97M-V is off by a mean of 10 kJ/mol (6.3%), and most on Si2H6, whose saddle lies under its products. Its changes between like molecules are 83% off, and too few are clear for a verdict.", "from_the_separate_reactants_to_the_saddle_without_tunnelling": {"enthalpy_at_298_K_kJ_per_mol": {"ωB97M-V": 178.9, "PBE0-D3(BJ)": 172.4, "r²SCAN-D4": 162.9, "ωB97M(2)": 185.8, "CCSD(T)": 188.0}, "agreement": "The 5 values agree on its sign. They span 25 kJ/mol, or 14% of ωB97M-V's.", "its_parts_kJ_per_mol": {"ωB97M-V electronic energy": 186.8, "spin–orbit shift": 0.0, "PBE0-D3(BJ) zero-point energy": -0.6, "heating to 298 K": -7.3}, "PBE0-D3(BJ)_entropy_at_298_K_J_per_mol_K": -171, "ωB97M-V_Gibbs_energy_at_1_bar_kJ_per_mol": {"298 K": 230, "500 K": 263, "700 K": 296}, "D3(BJ)_dispersion's_part_of_PBE0's_value_kJ_per_mol": -12.2}, "saddle_in_PBE0-D3(BJ)": {"imaginary_wavenumber_cm⁻¹": 1197, "breaking": [{"bond": "O–H", "length_Å": 1.246, "order": 0.35}, {"bond": "Si–C", "length_Å": 2.264, "order": 0.35}], "forming": [{"bond": "C–H", "length_Å": 1.34, "order": 0.43}, {"bond": "Si–O", "length_Å": 2.001, "order": 0.34}], "moving_hydrogen's_intrinsic_charge_e": 0.3, "centre's_intrinsic_charge_e": 1.37, "atoms_Å": "Si 0.000 0.000 0.000; C 0.498 1.019 -1.494; H -0.356 1.547 -1.921; H 0.930 0.374 -2.260; H 1.250 1.768 -1.228; C 1.053 0.380 1.968; H 1.002 1.467 1.933; H 0.254 -0.014 2.594; H 1.995 0.124 2.473; C -0.818 -1.671 -0.122; H -0.567 -2.283 0.747; H -0.423 -2.195 -0.994; H -1.903 -1.597 -0.196; C -2.647 1.700 2.442; C -2.536 2.830 1.429; C -1.289 2.437 0.648; N -1.309 0.982 0.619; C -2.257 0.484 1.611; H -1.922 1.851 3.247; H -3.636 1.607 2.892; H -2.457 3.819 1.881; H -3.406 2.827 0.768; H -0.396 2.834 1.159; H -1.287 2.860 -0.360; H -3.144 0.056 1.124; H -1.830 -0.311 2.232; O 1.754 -0.957 -0.106; H 1.572 -0.323 0.951; H 2.395 -0.514 -0.665"}}, "rates": {"method": "Transition-state theory for this one path, with no tunnelling or recrossing, for a free precursor molecule in 100 Pa of the co-reactant. It's capped where the step or its reverse would outrun the collisions of hard spheres 5 Å across. Where the two bind by over about 90 kJ/mol, most of the precursor can be held as their complex, and reacts more slowly than this. It's the forward rate alone, in the high-pressure limit, so a small molecule at a reactor's pressure can be far slower, and a surface far faster. The rates aren't checked against measurements, and an error of 10 kJ/mol changes one 8-fold at 300 °C. The methods share their entropies, whose error can be tenfold too, and isn't in the spread.", "200 °C": {"log10_of_the_rate_per_s": {"ωB97M-V": -18.6, "PBE0-D3(BJ)": -17.9, "r²SCAN-D4": -16.8, "ωB97M(2)": -19.3, "CCSD(T)": -19.6}, "spread_across_methods_in_powers_of_ten": 2.8, "in_ωB97M-V": {"set_by": "the saddle", "ΔH_kJ_per_mol": 179, "log10_of_the_prefactor_of_exp(−ΔH/RT)_per_s": 1.2}}, "300 °C": {"log10_of_the_rate_per_s": {"ωB97M-V": -15.0, "PBE0-D3(BJ)": -14.4, "r²SCAN-D4": -13.6, "ωB97M(2)": -15.6, "CCSD(T)": -15.8}, "spread_across_methods_in_powers_of_ten": 2.3, "in_ωB97M-V": {"set_by": "the saddle", "ΔH_kJ_per_mol": 180, "log10_of_the_prefactor_of_exp(−ΔH/RT)_per_s": 1.4}}, "400 °C": {"log10_of_the_rate_per_s": {"ωB97M-V": -12.5, "PBE0-D3(BJ)": -12.0, "r²SCAN-D4": -11.2, "ωB97M(2)": -13.0, "CCSD(T)": -13.2}, "spread_across_methods_in_powers_of_ten": 1.9, "in_ωB97M-V": {"set_by": "the saddle", "ΔH_kJ_per_mol": 180, "log10_of_the_prefactor_of_exp(−ΔH/RT)_per_s": 1.5}}}, "species": [{"species": "SiMe3(NC4H8)", "name": "trimethyl(pyrrolidino)silane", "formula": "C7H17NSi", "spin": "singlet", "starts_relaxed": {"by the learned potential": 24, "by DFT, until clearly higher": 2}, "in_PBE0-D3(BJ)": {"bonds_to_the_centre": [{"ligand": "Me", "count": 3, "distances_Å": {"Si–C": 1.87}, "bond_order": 0.88, "relaxed_force_constant_N_per_m": 287, "ligand's_intrinsic_charge_e": -0.3}, {"ligand": "NC4H8", "count": 1, "distances_Å": {"Si–N": 1.731}, "bond_order": 0.84, "relaxed_force_constant_N_per_m": 376, "ligand's_intrinsic_charge_e": -0.37}], "angles_degrees": {"C–Si–C": [109, 111], "C–Si–N": [108, 113]}, "centre's_charge_e": {"intrinsic": 1.29, "Bader": 2.93}, "dipole_moment_D": 0.27, "highest_filled_level_eV": -6.04, "orbital_gap_eV": 5.79, "zero_point_energy_kJ_per_mol": 604.6, "entropy_at_298_K_J_per_mol_K": 454, "strongest_harmonic_infrared_bands_[cm⁻¹,km/mol]": [[853, 161], [886, 111], [1111, 148], [1271, 113], [2939, 163]], "atoms_Å": "Si 0.000 0.000 0.000; C 0.933 1.010 -1.267; H 0.313 1.248 -2.134; H 1.801 0.453 -1.630; H 1.290 1.948 -0.837; C 1.117 -0.473 1.423; H 1.480 0.413 1.949; H 0.606 -1.112 2.146; H 1.984 -1.027 1.055; C -0.637 -1.566 -0.819; H -1.196 -2.181 -0.111; H 0.184 -2.173 -1.210; H -1.302 -1.331 -1.654; C -2.826 1.918 2.131; C -2.924 2.657 0.783; C -2.179 1.752 -0.205; N -1.277 0.985 0.630; C -2.042 0.640 1.811; H -2.281 2.520 2.859; H -3.804 1.693 2.559; H -2.436 3.630 0.844; H -3.956 2.827 0.473; H -1.632 2.314 -0.963; H -2.902 1.105 -0.730; H -2.747 -0.186 1.617; H -1.389 0.329 2.627"}}, {"species": "H2O", "name": "water", "formula": "H2O", "smiles": "O", "spin": "singlet"}, {"species": "SiMe2(NC4H8)(OH)", "name": "hydroxydimethyl(pyrrolidino)silane", "formula": "C6H15NOSi", "spin": "singlet", "starts_relaxed": {"by the learned potential": 32, "by DFT, until clearly higher": 3}, "in_PBE0-D3(BJ)": {"bonds_to_the_centre": [{"ligand": "Me", "count": 2, "distances_Å": {"Si–C": 1.862}, "bond_order": 0.84, "relaxed_force_constant_N_per_m": 294, "ligand's_intrinsic_charge_e": -0.32}, {"ligand": "NC4H8", "count": 1, "distances_Å": {"Si–N": 1.72}, "bond_order": 0.84, "relaxed_force_constant_N_per_m": 392, "ligand's_intrinsic_charge_e": -0.37}, {"ligand": "OH", "count": 1, "distances_Å": {"Si–O": 1.657}, "bond_order": 0.78, "relaxed_force_constant_N_per_m": 436, "ligand's_intrinsic_charge_e": -0.47}], "angles_degrees": {"C–Si–C": [111], "C–Si–N": [108, 114], "C–Si–O": [103, 112], "N–Si–O": [108]}, "centre's_charge_e": {"intrinsic": 1.47, "Bader": 3.04}, "dipole_moment_D": 1.57, "highest_filled_level_eV": -6.22, "orbital_gap_eV": 5.92, "zero_point_energy_kJ_per_mol": 546.8, "entropy_at_298_K_J_per_mol_K": 449, "strongest_harmonic_infrared_bands_[cm⁻¹,km/mol]": [[858, 112], [892, 224], [1115, 166], [2952, 159], [3132, 94]], "atoms_Å": "Si 0.000 0.000 0.000; C 1.452 -0.051 -1.165; H 2.215 0.668 -0.862; H 1.142 0.193 -2.184; H 1.913 -1.041 -1.178; C -1.323 -1.208 -0.516; H -0.918 -2.222 -0.508; H -2.179 -1.183 0.163; H -1.688 -1.004 -1.525; C -1.117 3.696 1.010; C -2.372 3.235 0.244; C -1.905 2.021 -0.570; N -0.733 1.550 0.137; C -0.015 2.739 0.547; H -1.270 3.600 2.086; H -0.860 4.737 0.809; H -2.777 4.016 -0.401; H -3.161 2.945 0.938; H -1.658 2.339 -1.596; H -2.665 1.242 -0.643; H 0.712 2.510 1.329; H 0.535 3.187 -0.296; O 0.666 -0.395 1.465; H 0.083 -0.311 2.218"}}, {"species": "CH4", "name": "methane", "formula": "CH4", "smiles": "C", "spin": "singlet"}], "run_times": ["search over shapes, conformers and spins, with the learned potential OrbMol-v2, 4 runs (3 to 26 atoms): 13 to 67 s each on 4 vCPUs (AMD EPYC, Intel Xeon).", "PBE0-D3(BJ) relaxations and vibrations, in the DFT code, 2 runs (24 to 26 atoms): 102 to 108 s each on 8 vCPUs (AMD EPYC).", "single points in four functionals, with PBE0's charges and bond orders, in the DFT code, 2 runs (24 to 26 atoms): 77 to 89 s each on 8 vCPUs (AMD EPYC).", "PBE0-D3(BJ) relaxations and vibrations, in the DFT code, 2 runs (3 to 5 atoms): 7 s each on 4 vCPUs (AMD EPYC).", "single points in four functionals, with PBE0's charges and bond orders, in the DFT code, 2 runs (3 to 5 atoms): 13 to 14 s each on 4 vCPUs (AMD EPYC).", "CCSD(T) in a triple-zeta basis, and MP2 in a quadruple-zeta one, in the DFT code, 2 runs (24 to 26 atoms): 271 to 391 s each on 32 vCPUs (AMD EPYC).", "CCSD(T) in a triple-zeta basis, and MP2 in a quadruple-zeta one, in the DFT code, 2 runs (3 to 5 atoms): 3 to 5 s each on 4 vCPUs (AMD EPYC).", "search for the saddle point, with the learned potential OrbMol-v2 (29 atoms): 712 s on 4 vCPUs (AMD EPYC).", "PBE0-D3(BJ) saddle search and vibrations, in the DFT code (29 atoms): 75 s on 16 vCPUs (AMD EPYC).", "single points in four functionals, with PBE0's charges and bond orders, in the DFT code (29 atoms): 59 s on 16 vCPUs (AMD EPYC).", "CCSD(T) in a triple-zeta basis, and MP2 in a quadruple-zeta one, in the DFT code (29 atoms): 30 s on one H200."]}